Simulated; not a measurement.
{"material": "amorphous SiO₂/largely crystalline HfO₂ with an oxide layer of 75% Nd and 25% Dy", "family": "dipole layers between amorphous silica and largely crystalline hafnia", "design": {"dopant": "Dy", "codopant": "Nd", "share": 75}, "added_cations_1e14_per_cm2": {"Dy": 1.81, "Nd": 5.44}, "method": "Learned potentials made this structure. NEP89 quenched the two films, and PET-MAD relaxed them, and then, with every mass set to 25 u, melted the middle of the stack at 5000 K, held it at 3200 K for 4.5 ps, cooled it to 1400 K in 9 ps and then to 100 K, and relaxed it. r²SCAN in our DFT code at 500 eV (PAW, Γ point, dipole correction) then relaxed it for up to 12 steps, towards 0.12 eV/Å. Atoms tagged 0 stayed where the potentials put them, and those tagged 2 moved as one body. The undoped stacks' and crystalline oxides' values were calculated beforehand in our DFT code, with the same PAW files. A threshold shift is the vacuum step of a blank, which is the same stack with a layer of HfO₂, less this stack's. The learned potential is poor for open 4f shells, so it melted Y in place of Dy, and only the DFT relaxation tells the two apart. There Dy is trivalent, with its 4f electrons held in the core, so their levels are left out of the gap. The learned potential is poor for open 4f shells, so it melted La in place of Nd, and only the DFT relaxation tells the two apart. There Nd is trivalent, with its 4f electrons held in the core, so their levels are left out of the gap.", "check_against_measurements": "This method missed its check: for six elements, differences between mean shifts were 0.32 V off, where 0.25 was allowed and predicting no change gives 0.44. That supports a large change's direction, and not its size. The other quantities are unchecked. Measured with Dy alone, in other stacks: about −0.25 V from a 1 nm cap, of which an unknown share reached the interface (Van Elshocht et al., Journal of Vacuum Science and Technology B 27, 209, 2009). No measured shift was compared for Nd.", "limits": "There is no silicon channel, gate metal or fixed charge, and the layer was put at the interface by hand. The potentials have no explicit long-range electrostatics. PET-MAD's energies favour large dipoles more than r²SCAN's do, so it probably exaggerates differences between layers. The slab's free faces can set its gap. The melt's height is fixed by an assumed volume for each oxide, which the added thickness mostly repeats.", "note": "This is one small glass. Its step scatters from glass to glass by 0.6 to 1.2 V, depending on the layer, so only the mean of many is a prediction. A state's shares are as our DFT code divides it among the atoms, and another division would give other shares.", "caution": "Some of these results are doubtful; see the notes after them.", "zero_of_the_shifts": "The blank only adds HfO₂ to HfO₂, which should shift nothing, yet its vacuum step lies 0.26 ± 0.05 V from that of the stack with no layer, for an unknown cause. So the zero of these shifts is unsure by about that much, and those from the blank were mostly more negative than the measured ones.", "threshold_shift_of_all_cells_V": {"mean": -0.584, "standard_error": 0.072, "cells": 128, "mean_from_the_stack_with_no_layer": -0.319}, "r2SCAN": {"vacuum_step_hafnia_less_silica_eV": -0.295, "slab_gap_eV": 4.122, "highest_filled_state_shares": {"O": 0.95, "Si": 0.0, "Hf": 0.03, "Nd": 0.01, "Dy": 0.0}, "lowest_empty_state_shares": {"O": 0.68, "Si": 0.24, "Hf": 0.02, "Nd": 0.06, "Dy": 0.01}, "threshold_shift_V": -0.673, "largest_force_left_eV_per_angstrom": 0.12, "dopants": {"Dy": {"effective_coordination_number": 5.4, "oxygen_bond_angstrom": 2.254, "share_of_its_oxygens_on_Si": 0.25, "share_of_its_oxygens_on_Hf": 0.75}, "Nd": {"effective_coordination_number": 5.93, "oxygen_bond_angstrom": 2.401, "share_of_its_oxygens_on_Si": 0.41, "share_of_its_oxygens_on_Hf": 0.63}}, "Si_O_Si_bridges": 42, "oxygens_on_one_Si": 11, "O_O_bonds": 0}, "structure_from_the_learned_potentials": {"cell_angstrom": [10.5, 10.5, 29.0], "elements": "O O O Si O O Si O O Si Si Si O O Si Si O Si O Si O Si Si Si O O Si O Si O O O Si Si O O Si O O Si O O Si O O O O O O O O O O Si O Si Si O O Si O O O O O O O O Si O O O O Hf Hf O O O O O O O O Hf Hf O O Hf O O O Hf O O O O Hf Hf O O O O Hf O Hf O O O Hf O Hf Hf O O O O O Hf Hf Hf O O O Hf Hf O O Hf O Hf O O O Hf O Hf O O O O Hf O Hf O O O Nd O O O Nd O O O O Dy O O Nd Nd Dy Nd Nd O", "tags": "01101111001111000100001000001101110101111011110100001100111001111000101021211221222121121211111111222211122221221211122112212211122222112112221111111111111111111111", "positions_angstrom": [[9.99, 1.163, 5.23], [7.016, 1.269, 10.799], [3.989, 0.2, 13.873], [6.334, 0.602, 7.02], [10.354, 8.266, 9.145], [8.912, 1.56, 15.803], [9.028, 10.498, 15.482], [0.632, 9.48, 11.243], [8.33, 4.993, 7.722], [7.31, 4.896, 8.986], [0.164, 1.685, 9.077], [3.654, 7.632, 9.191], [6.566, 8.195, 11.741], [0.67, 2.923, 9.984], [10.016, 8.405, 7.61], [2.273, 7.023, 6.84], [2.165, 5.665, 5.942], [6.852, 6.726, 11.334], [5.89, 4.426, 8.306], [10.462, 2.546, 6.019], [2.137, 4.033, 8.011], [7.879, 7.685, 5.796], [3.941, 3.7, 11.722], [8.198, 4.75, 6.106], [9.816, 9.944, 7.11], [5.176, 10.099, 6.468], [4.969, 8.501, 6.69], [7.59, 0.715, 6.001], [6.999, 2.868, 11.297], [7.142, 6.316, 9.798], [8.616, 7.689, 7.234], [10.418, 9.961, 16.217], [0.477, 6.011, 11.566], [9.854, 8.64, 10.611], [2.608, 6.528, 8.365], [9.214, 1.201, 9.537], [9.007, 10.452, 5.784], [3.363, 2.564, 12.698], [3.075, 3.865, 10.38], [7.862, 0.35, 9.761], [2.926, 0.265, 11.414], [3.49, 7.952, 6.245], [3.48, 6.687, 12.203], [0.061, 4.87, 12.582], [8.476, 9.484, 10.466], [6.838, 5.597, 12.391], [8.546, 9.016, 5.033], [7.712, 3.767, 10.093], [6.987, 0.029, 8.385], [0.841, 7.789, 6.889], [8.214, 6.169, 5.263], [1.482, 3.083, 5.658], [1.806, 6.841, 12.215], [2.966, 1.004, 12.91], [6.249, 7.796, 5.952], [5.566, 3.624, 6.907], [1.709, 4.115, 9.57], [4.06, 6.968, 10.641], [1.289, 0.527, 9.239], [2.477, 4.132, 6.426], [10.492, 2.224, 7.602], [2.178, 0.108, 18.049], [4.033, 7.614, 13.381], [2.737, 8.92, 9.559], [5.44, 3.314, 11.321], [5.664, 2.043, 7.22], [4.088, 3.887, 6.279], [4.992, 8.235, 8.278], [1.934, 10.065, 10.362], [6.736, 4.058, 5.859], [0.946, 5.456, 10.109], [9.41, 3.754, 5.676], [3.551, 0.337, 21.953], [8.809, 0.341, 19.803], [2.138, 5.594, 22.438], [6.663, 7.117, 14.997], [10.083, 9.489, 19.025], [8.759, 2.095, 23.918], [8.761, 9.091, 23.919], [4.638, 3.085, 18.556], [1.023, 0.344, 22.153], [6.274, 3.845, 22.153], [0.702, 9.095, 23.965], [3.738, 3.636, 16.713], [10.055, 0.343, 23.545], [2.329, 8.869, 15.9], [7.824, 9.431, 15.796], [2.14, 9.093, 22.439], [7.669, 2.998, 12.75], [8.76, 5.595, 23.92], [2.632, 9.062, 20.336], [8.538, 7.302, 15.921], [7.426, 2.058, 20.288], [5.034, 7.971, 18.553], [7.838, 5.569, 20.254], [7.597, 9.091, 20.294], [6.405, 9.215, 17.816], [6.281, 2.01, 18.058], [8.803, 7.338, 21.961], [3.509, 9.091, 23.911], [8.803, 0.339, 21.962], [0.701, 2.094, 23.966], [3.692, 7.221, 19.835], [0.073, 7.068, 16.97], [1.035, 5.747, 18.389], [6.275, 0.346, 22.153], [3.55, 3.841, 21.955], [1.022, 3.844, 22.15], [4.803, 7.344, 23.54], [2.2, 5.634, 20.276], [7.391, 9.095, 22.446], [2.138, 2.095, 22.438], [5.004, 0.264, 18.669], [5.949, 2.094, 23.966], [10.448, 6.817, 19.631], [7.519, 3.504, 18.035], [2.57, 2.083, 20.329], [4.802, 0.343, 23.539], [10.055, 3.843, 23.544], [0.993, 8.89, 17.653], [9.879, 1.975, 19.396], [1.024, 7.343, 22.152], [6.276, 7.345, 22.155], [3.478, 3.994, 19.897], [4.803, 3.843, 23.539], [5.95, 5.593, 23.967], [10.092, 4.369, 18.329], [8.636, 3.705, 19.624], [8.638, 5.378, 15.469], [7.39, 2.095, 22.445], [3.508, 2.092, 23.909], [3.51, 5.595, 23.91], [0.703, 5.592, 23.965], [10.055, 7.343, 23.544], [7.807, 7.68, 17.882], [8.622, 7.348, 19.779], [3.552, 7.339, 21.954], [2.275, 3.993, 18.259], [2.426, 7.371, 18.216], [8.8, 3.842, 21.962], [7.39, 5.594, 22.447], [5.949, 9.096, 23.966], [3.298, 0.328, 19.72], [5.051, 4.85, 15.757], [1.451, 0.923, 13.458], [9.833, 7.642, 14.436], [6.053, 9.08, 13.857], [3.84, 5.122, 12.515], [5.265, 1.986, 16.354], [5.247, 9.275, 16.169], [9.874, 2.302, 13.486], [0.236, 3.384, 15.16], [9.806, 7.212, 11.404], [4.717, 5.54, 19.808], [9.343, 10.423, 13.869], [3.64, 0.331, 16.18], [7.576, 0.372, 18.162], [2.473, 5.375, 16.21], [0.556, 5.522, 14.869], [4.075, 7.068, 16.206], [6.81, 4.899, 14.482], [0.945, 9.138, 13.973], [0.389, 2.294, 17.226], [2.555, 2.212, 16.107]]}, "structure_after_r2SCAN": {"cell_angstrom": [10.5, 10.5, 29.0], "elements": "O O O Si O O Si O O Si Si Si O O Si Si O Si O Si O Si Si Si O O Si O Si O O O Si Si O O Si O O Si O O Si O O O O O O O O O O Si O Si Si O O Si O O O O O O O O Si O O O O Hf Hf O O O O O O O O Hf Hf O O Hf O O O Hf O O O O Hf Hf O O O O Hf O Hf O O O Hf O Hf Hf O O O O O Hf Hf Hf O O O Hf Hf O O Hf O Hf O O O Hf O Hf O O O O Hf O Hf O O O Nd O O O Nd O O O O Dy O O Nd Nd Dy Nd Nd O", "tags": "01101111001111000100001000001101110101111011110100001100111001111000101021211221222121121211111111222211122221221211122112212211122222112112221111111111111111111111", "positions_angstrom": [[9.99, 1.163, 5.23], [6.973, 1.286, 10.78], [3.806, 0.192, 13.681], [6.334, 0.602, 7.02], [10.365, 8.303, 9.131], [8.82, 1.626, 15.541], [8.846, 10.58, 15.129], [0.646, 9.418, 11.219], [8.33, 4.993, 7.722], [7.31, 4.896, 8.986], [0.137, 1.648, 9.064], [3.651, 7.626, 9.172], [6.397, 8.279, 11.55], [0.714, 2.84, 9.985], [10.016, 8.405, 7.61], [2.273, 7.023, 6.84], [2.165, 5.665, 5.942], [6.699, 6.804, 11.182], [5.89, 4.426, 8.306], [10.462, 2.546, 6.019], [2.137, 4.033, 8.011], [7.879, 7.685, 5.796], [3.909, 3.748, 11.668], [8.198, 4.75, 6.106], [9.816, 9.944, 7.11], [5.176, 10.099, 6.468], [4.969, 8.501, 6.69], [7.59, 0.715, 6.001], [6.924, 2.893, 11.25], [7.113, 6.362, 9.685], [8.616, 7.689, 7.234], [10.128, 9.877, 15.912], [0.342, 5.946, 11.369], [9.824, 8.629, 10.592], [2.608, 6.528, 8.365], [9.174, 1.231, 9.531], [9.007, 10.452, 5.784], [3.327, 2.609, 12.627], [2.988, 4.029, 10.39], [7.837, 0.358, 9.77], [2.887, 0.368, 11.23], [3.49, 7.952, 6.245], [3.373, 6.647, 12.131], [-0.112, 4.773, 12.332], [8.47, 9.5, 10.457], [6.633, 5.637, 12.188], [8.546, 9.016, 5.033], [7.712, 3.772, 10.082], [6.987, 0.029, 8.385], [0.841, 7.789, 6.889], [8.214, 6.169, 5.263], [1.482, 3.083, 5.658], [1.704, 6.678, 12.054], [2.837, 1.07, 12.737], [6.249, 7.796, 5.952], [5.566, 3.624, 6.907], [1.643, 4.104, 9.534], [4.036, 6.937, 10.609], [1.194, 0.433, 9.141], [2.477, 4.132, 6.426], [10.492, 2.224, 7.602], [1.807, 0.21, 17.687], [3.81, 7.666, 13.28], [2.733, 8.908, 9.517], [5.361, 3.312, 11.166], [5.664, 2.043, 7.22], [4.088, 3.887, 6.279], [4.992, 8.235, 8.278], [1.895, 10.044, 10.284], [6.736, 4.058, 5.859], [0.756, 5.418, 9.892], [9.41, 3.754, 5.676], [3.261, 0.415, 21.487], [8.492, 0.487, 19.367], [1.849, 5.672, 21.972], [6.471, 7.181, 14.654], [9.759, 9.644, 18.666], [8.47, 2.173, 23.452], [8.472, 9.169, 23.453], [4.373, 3.147, 18.124], [0.734, 0.422, 21.687], [5.985, 3.923, 21.687], [0.412, 9.173, 23.499], [3.481, 3.685, 16.276], [9.766, 0.421, 23.079], [2.12, 8.95, 15.639], [7.576, 9.564, 15.293], [1.85, 9.172, 21.972], [7.532, 3.063, 12.718], [8.471, 5.673, 23.454], [2.301, 9.113, 19.853], [8.364, 7.443, 15.464], [7.106, 2.173, 19.823], [4.841, 8.018, 18.234], [7.699, 5.717, 19.771], [7.283, 9.168, 19.802], [6.194, 9.249, 17.505], [6.032, 2.116, 17.606], [8.513, 7.416, 21.495], [3.22, 9.17, 23.445], [8.514, 0.417, 21.496], [0.411, 2.173, 23.5], [3.448, 7.26, 19.414], [-0.084, 7.104, 16.433], [0.874, 5.773, 17.835], [5.986, 0.424, 21.687], [3.26, 3.919, 21.489], [0.732, 3.922, 21.684], [4.513, 7.422, 23.074], [1.898, 5.677, 19.796], [7.101, 9.173, 21.98], [1.848, 2.173, 21.972], [4.653, 0.342, 18.173], [5.659, 2.172, 23.5], [10.376, 7.218, 18.91], [7.243, 3.632, 17.558], [2.268, 2.153, 19.881], [4.513, 0.421, 23.072], [9.766, 3.921, 23.078], [0.707, 8.856, 17.426], [9.584, 2.09, 18.993], [0.735, 7.421, 21.686], [5.986, 7.423, 21.689], [3.188, 4.038, 19.449], [4.513, 3.922, 23.073], [5.66, 5.671, 23.501], [9.873, 4.493, 17.979], [8.356, 3.832, 19.149], [8.481, 5.505, 15.113], [7.1, 2.173, 21.979], [3.218, 2.17, 23.443], [3.22, 5.673, 23.444], [0.413, 5.671, 23.499], [9.765, 7.421, 23.078], [7.665, 7.804, 17.446], [8.491, 7.515, 19.318], [3.262, 7.418, 21.488], [2.001, 3.971, 17.803], [2.286, 7.393, 17.76], [8.51, 3.92, 21.496], [7.1, 5.673, 21.981], [5.66, 9.174, 23.5], [2.988, 0.394, 19.294], [4.787, 4.993, 15.472], [1.295, 1.03, 13.178], [9.643, 7.734, 13.966], [5.796, 9.166, 13.631], [3.868, 5.139, 12.514], [5.055, 2.108, 15.9], [5.036, 9.266, 15.86], [9.763, 2.41, 13.322], [0.095, 3.515, 14.978], [9.714, 7.157, 11.258], [4.437, 5.571, 19.391], [9.265, 10.581, 13.547], [3.431, 0.334, 15.964], [7.283, 0.467, 17.716], [2.173, 5.46, 15.875], [0.302, 5.632, 14.52], [3.839, 7.154, 15.87], [6.608, 4.951, 14.273], [0.768, 9.28, 13.815], [0.248, 2.346, 16.925], [2.347, 2.195, 15.735]]}, "notes_on_the_results": {"known_limit": "Where our DFT code holds a lanthanide's 4f shell in the core, it uses pslibrary's PAW files with an added f projector. That projector was set by agreement with VASP, so a repeat in VASP isn't wholly independent. "}, "run_times": ["melt and quench of 2 cells with the learned potential PET-MAD, 64 runs (164 atoms): 2,217 to 6,336 s each on 4 vCPUs (AMD EPYC, Intel Xeon).", "r²SCAN relaxation in our DFT code, 128 runs (164 atoms): 153 to 1,060 s each on 16 vCPUs (AMD EPYC, Intel Xeon).", "HSE06 single point in our DFT code, 4 runs (164 atoms): 430 to 1,171 s each on 16 vCPUs (AMD EPYC, Intel Xeon)."]}